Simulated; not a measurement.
{"formula": "MgFe2O4", "space_group": "Imma", "property": "relaxed structure and ground state", "method": {"name": "PBE", "program": "dft", "in_general": "The crystal is relaxed with density functional theory in a plane-wave PAW code, using PBE, a GGA functional, with spin. DFT starts from a learned potential's guess (PET-MAD or PET-OMat) where that lies near the starting structure, and from the starting structure too where the guess goes far. A few collinear magnetic orders are tried wherever a moment survives, and the relaxation keeps the starting symmetry unless such an order lowers it. All this is at 0 K, for perfectly ordered crystals, without zero-point energy, spin–orbit coupling, a Hubbard U or long-range dispersion forces.", "caveats": ["The ground state's runs didn't search the filling of the open d or f shell, so a state of lower energy, perhaps with a gap, may have been missed.", "The real crystal is a cubic spinel that is mostly inverse, with Mg and Fe mixed on the octahedral sites. This is an ordered model of the wholly inverse one, in Imma, whose a and b axes lie at 45° to the cube's."]}, "values": {"volume_Å3_per_atom": 10.57, "density_g_per_cm3": 4.49, "formation_energy_eV_per_atom": -1.701, "band_gap_eV": 0.0, "magnetic_order": "ferrimagnetic", "net_spin_moment_μB_per_formula_unit": 0.05, "largest_atomic_spin_moment_μB": 3.46}, "structure": {"cell": {"a": 5.917, "b": 5.995, "c": 8.345}, "sites": [["Mg", "4a", 0, 0, 0], ["Fe", "4c", 0.25, 0.25, 0.25], ["Fe", "4e", 0, 0.25, 0.621], ["O", "8h", 0, 0.0108, 0.2513], ["O", "8i", 0.2419, 0.25, 0.0145]], "relaxed_in": "PBE", "starting_structure": "a guess, made by putting its elements into the structure of NiFe2O4 from the Materials Project", "before_relaxation": {"space_group": "Imma", "cell": {"a": 5.936, "b": 5.939, "c": 8.341}, "sites": [["Mg", "4a", 0, 0, 0], ["Fe", "4c", 0.25, 0.25, 0.25], ["Fe", "4e", 0, 0.25, 0.6225], ["O", "8h", 0, 0.0135, 0.2477], ["O", "8i", 0.2404, 0.25, 0.0084]]}}, "notes_on_the_results": {"notes": ["Relaxed MgFe₂O₄: space group Imma, 14 atoms in the primitive cell, 10.57 Å³ per atom, 4.49 g/cm³", "Neighbours: Mg has 6 O (4 at 2.08 and 2 at 2.10 Å) [MgO₆ octahedron, angles 85 to 95°]. Fe1 has 6 O (2 at 1.97 and 4 at 2.06 Å) [FeO₆ octahedron]. Fe2 has 4 O (2 at 1.89 and 2 at 1.90 Å) [FeO₄ tetrahedron]. O1 has 3 Fe (1 at 1.89 and 2 at 2.06 Å) and 1 Mg at 2.10 Å. O2 has 2 Fe at 1.90 and 1.97 Å and 2 Mg at 2.08 Å. The shortest Fe–Fe distance is 2.96 Å, Mg–Fe 2.96 Å and Mg–Mg 3.00 Å.", "Formation energy: −1.701 eV per atom, from hcp Mg (space group P6_3/mmc), ferromagnetic bcc Fe (space group Im-3m) and O₂ molecules.", "Magnetism: ferrimagnetic, with a net moment of 0.05 μB per formula unit (μ₀M = 0.008 T). Spins are parallel out to 2.96 Å, and opposed in all of the Fe1–Fe2 pairs at 3.43 Å and in all at 3.51 Å. The moments within atomic spheres, whose radii are about 0.4 of each atom's shortest bond and so grow with it, are Fe1 −3.46, Fe2 3.33, O2 0.04 μB.", "This is the lowest state found from 26 collinear starts. On one structure close to the final one, rougher runs with fewer k-points give the states these energies in meV per Fe, by the share of pairs that are opposed: this order (none of Fe1–Fe1 at 2.96 Å, all of Fe1–Fe2 at 3.43 Å, all at 3.51 Å and none of Fe2–Fe2 at 3.61 Å), −352; none of Fe1–Fe1 at 2.96 Å, none of Fe1–Fe2 at 3.43 Å, all at 3.51 Å and all of Fe2–Fe2 at 3.61 Å, −192; all of Fe1–Fe1 at 2.96 Å, half of Fe1–Fe2 at 3.43 Å, half at 3.51 Å and none of Fe2–Fe2 at 3.61 Å, −167; parallel (1.4 to 3.4 μB on Fe), 0. With each relaxed and with the full k-points, this state lies 209 meV per Fe below parallel spins. The list leaves out further states, from −158 up.", "Band gap (PBE): none, as the valence and conduction bands overlap, by at least 0.27 eV. The density of states at the Fermi level, averaged over about 0.1 eV, is 0.12 per eV per atom. Its spin polarisation is 3%, in favour of the majority spin. It isn't a half-metal: the minority spin has a gap of 0.69 eV, but the Fermi level lies 0.14 eV below it."]}, "run_times": {"this_calculation": ["The learned potential PET-OMat, first guess at the structure, which DFT may not use (14 atoms): 10 s on 4 vCPUs (AMD EPYC).", "PBE single point, 25 runs: from 5 s (14 atoms, 5×5×5 k-mesh, light settings) to 30 s (28 atoms, 64 k-points, spin-polarised, light settings) on 4 vCPUs, summing to 6.0 min.", "PBE single point, 9 runs (spin-polarised): from 5 s to 49 s (both of those: 28 atoms, 64 k-points, light settings) on 16 vCPUs, summing to 2.7 min.", "PBE relaxation, 8 runs (spin-polarised): from 13 s (28 atoms, 150 k-points, 2 steps) to 71 s (28 atoms, 150 k-points, 7 steps) on 16 vCPUs, summing to 3.8 min.", "PBE single point with band energies, 5 runs (14 atoms, 576 k-points, spin-polarised): from 7 s (bands at 4 k-points) to 28 s (bands at 379 k-points) on 16 vCPUs, summing to 78 s.", "Together these used 2.5 vCPU-hours."]}}